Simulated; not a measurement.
{"formula": "Ba3CaSb2O6", "space_group": "P-3m1", "property": "plasma frequency and Fermi velocity", "method": {"name": "r²SCAN", "program": "The DFT code and BoltzTraP2 26.3.1", "known_error": "In our tests on 28 metals, its plasma frequencies missed the measured ones by 13% in the median and were mostly too high, most of all in the magnets Fe and FeSn, at 1.7 and 2.6 times the measured."}, "notes": ["BoltzTraP2 interpolated the bands from 880 irreducible k-points. The sums over the Fermi surface are at 300 K, without spin–orbit coupling. The plasma frequency is Drude's, unscreened. All electrons are taken to have one mean free path λ, which isn't calculated. Correlations that make electrons heavier are left out."], "structure": {"cell": {"a": 6.008, "c": 7.087}, "sites": [["Ba", "1a", 0, 0, 0], ["Ba", "2d", "1/3", "2/3", 0.3593], ["Ca", "1b", 0, 0, 0.5], ["Sb", "2d", "1/3", "2/3", 0.8558], ["O", "6i", 0.1772, 0.8228, 0.6903]], "relaxed_in": "r²SCAN", "starting_structure": "a calculated one from the Alexandria database"}, "values": {"plasma_frequency_eV": 2.14, "rms_fermi_velocity_1e5_m_per_s": 3.51, "resistivity_times_mean_free_path_1e-16_ohm_m2": 40.2, "lowest_plasma_frequency_eV": 0.79, "highest_plasma_frequency_eV": 2.56, "resistivity_times_mean_free_path_along_best_axis_1e-16_ohm_m2": 28.1, "resistivity_times_mean_free_path_along_worst_axis_1e-16_ohm_m2": 291}, "ground_state": {"method": "r²SCAN", "program": "dft", "energy_above_hull_meV_per_atom": 81, "magnetic_order": "none"}, "notes_on_the_results": {"notes": ["The plasma frequency is 2.56 eV in the ab plane and 0.79 along c, with a root mean square of 2.14. On their own k-mesh, these sums have 0.26 states per eV and atom at the Fermi level.", "The resistivity times λ is 28.1 × 10⁻¹⁶ Ω m² in the ab plane and 291 along c, with a harmonic mean of 40.2."]}, "run_times": {"this_property": ["r²SCAN single point with band energies, 7 runs (12 atoms, 288 k-points): from 12 s (bands at 55 k-points) to 60 s (bands at 880 k-points) on 16 vCPUs, summing to 3.2 min.", "BoltzTraP2, band interpolation and Boltzmann transport, 4 runs (12 atoms, 2 bands): from 2 s (55 irreducible k-points) to 4 s (880 irreducible k-points) on 4 vCPUs (AMD EPYC), summing to 11 s.", "Together these used 51 vCPU-minutes."]}}